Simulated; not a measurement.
{"formula": "HfPt6Cu", "space_group": "P4/mmm", "property": "orbital make-up of the electronic states", "method": {"name": "r²SCAN, with Löwdin's projections of the states", "program": "our DFT code", "known_error": "In our tests on 61 crystals, our DFT code and VASP agreed within 0.05 eV on a centre and 1 point on a share nine times in ten, but another choice of orbitals often changes a share by 10 to 60% of itself, and typically moves a centre by 0.1 eV, or by 0.3 for an early metal's d and 0.7 for a metal's p."}, "notes": ["Our DFT code projects the states on free atoms' orbitals, made orthogonal by Löwdin's method, and our own script averages over energy, so counts and shares are approximate.", "A shell's centre is the mean energy of the middle 80% of its filled states, over all its element's atoms, and its marks are the means around their 10% and 90% points. Its count includes its share of the bonds, so a formally empty shell has one too.", "Energies are from the Fermi level, and states are counted down to −12 eV, or −17 for Hf 5d. A shell may have gaps between its marks, so its centre is a mean and needn't be a level. Weight in a distant band can pull a mark far out, and the centre too.", "Densities of states are of both spins, and are converged to about 5%, except beside narrow peaks and in dips. Those at the Fermi level are averaged over about 0.1 eV, so beside a steep edge they take in its tail.", "The rest of the states lies in shells that aren't named, such as most elements' outer s, or in no orbital, as between the atoms. Most metals' empty p shells aren't projected on, so their neighbours' counts and shares take in part of that weight.", "These states are calculated without spin–orbit coupling, which would split Hf 5d and Pt 5d."], "structure": {"cell": {"a": 3.951, "c": 7.818}, "sites": [["Hf", "1a", 0, 0, 0], ["Pt", "1c", 0.5, 0.5, 0], ["Pt", "1d", 0.5, 0.5, 0.5], ["Pt", "4i", 0, 0.5, 0.2557], ["Cu", "1b", 0, 0, 0.5]], "relaxed_in": "r²SCAN", "starting_structure": "a calculated one from the Alexandria database"}, "values": {"filled_shells": {"Hf 5d": {"electrons_per_atom": 2.9, "centre_eV": -3.8, "lower_mark_eV": -6.4, "upper_mark_eV": -0.9}, "Pt 5d": {"electrons_per_atom": 8.9, "centre_eV": -3.49, "lower_mark_eV": -5.9, "upper_mark_eV": -1.0}, "Cu 3d": {"electrons_per_atom": 9.8, "centre_eV": -2.05, "lower_mark_eV": -3.8, "upper_mark_eV": -0.9}}, "states_at_the_fermi_level_per_eV_per_atom": 0.88, "mean_states_per_eV_per_atom_in_ranges_from_the_fermi_level": {"−1.5 to 0 eV": 1.13, "−0.3 to 0 eV": 0.9, "0 to 0.3 eV": 0.72, "0 to 1.5 eV": 0.27}, "shares_at_the_fermi_level_percent": {"Pt 5d": 77, "Cu 3d": 6, "Hf 5d": 5, "the rest": 12}, "states_at_the_fermi_level_per_eV_per_atom_of_its_element": {"Hf 5d": 0.33, "Pt 5d": 0.91, "Cu 3d": 0.43}}, "ground_state": {"method": "r²SCAN", "program": "our DFT code", "energy_above_hull_meV_per_atom": 0, "magnetic_order": "none"}, "notes_on_the_results": {"notes": ["Within 1.5 eV of the Fermi level the density of states, per eV and atom and averaged over about 0.1 eV, is highest (1.68) at −1.15 eV. Within 1.5 eV of the Fermi level it is lowest (0.065) at +1.25 eV."]}, "run_times": {"this_property": ["Our DFT code, r²SCAN single point with density of states (8 atoms, 405 k-points, 2,601-point k-mesh for the density of states): 17 s on 16 vCPUs (AMD EPYC)."]}}